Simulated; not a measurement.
{"formula": "Ga2TeS2", "space_group": "I4_1md", "property": "infrared spectrum", "method": {"name": "r²SCAN+rVV10, from the harmonic vibrations at Γ and the Born charges, with the response to a field in r²SCAN", "program": "dft", "known_error": "In our tests of r²SCAN on 200 measured infrared and Raman lines of 41 crystals, half of the frequencies were within 1.6% and nine in ten within 7%, soft ones worst, but no intensity was compared with a measurement."}, "notes": ["By symmetry, the optical modes are 5B1 + 2B2, seen in Raman spectra alone; 4A1 + 7E, seen in both Raman and infrared spectra; and 2A2, seen in neither.", "Only a few kinds of bond are examined in naming a mode's motion, so it may also stretch others.", "The lines are at their harmonic, transverse frequencies. Stability away from Γ wasn't calculated. Intensities are areas, averaged over directions and for a mole of the formula as it's written. A relative one has the largest as 100, and is null where symmetry forbids the line. Brackets give the direction of the field that is absorbed. Only the main shares of the kinetic energy are given.", "The values leave out spin–orbit coupling.", "The remaining notes are on the crystal's structure and ground state.", "The gap in r²SCAN+rVV10 is typically 20 to 30% too narrow, by our tests.", "With spin–orbit coupling a gap in r²SCAN+rVV10 is usually too narrow, so it needn't be nearer the real one than the gap without."], "values": {"infrared_active_lines": 11, "strongest_line_cm-1": 271, "its_intensity_km_per_mol": 681, "total_intensity_km_per_mol": 1239, "highest_polar_longitudinal_frequency_cm-1": 374, "lines": [{"frequency_cm-1": 55, "symmetry": "E (⊥ c)", "relative_intensity": 1, "raman_active": true, "kinetic_energy": "Te 85%"}, {"frequency_cm-1": 65, "symmetry": "B2", "relative_intensity": null, "raman_active": true, "kinetic_energy": "Ga 74%, S 26%"}, {"frequency_cm-1": 72, "symmetry": "E (⊥ c)", "relative_intensity": 0, "raman_active": true, "kinetic_energy": "Ga 58%, Te 29%"}, {"frequency_cm-1": 80, "symmetry": "B1", "relative_intensity": null, "raman_active": true, "kinetic_energy": "Te 74%, Ga 23%"}, {"frequency_cm-1": 114, "symmetry": "E (⊥ c)", "relative_intensity": 2, "raman_active": true, "kinetic_energy": "Ga 61%, S 37%"}, {"frequency_cm-1": 116, "symmetry": "A2", "relative_intensity": null, "raman_active": false, "kinetic_energy": "Ga 87%"}, {"frequency_cm-1": 128, "symmetry": "A1 (∥ c)", "relative_intensity": 2, "raman_active": true, "kinetic_energy": "Ga 48%, Te 41%"}, {"frequency_cm-1": 201, "symmetry": "B1", "relative_intensity": null, "raman_active": true, "kinetic_energy": "Ga 65%, S 29%"}, {"frequency_cm-1": 203, "symmetry": "E (⊥ c)", "relative_intensity": 7, "raman_active": true, "kinetic_energy": "Te 45%, Ga 41%"}, {"frequency_cm-1": 214, "symmetry": "A1 (∥ c)", "relative_intensity": 2, "raman_active": true, "kinetic_energy": "Ga 50%, S 30%, Te 20%"}, {"frequency_cm-1": 229, "symmetry": "B1", "relative_intensity": null, "raman_active": true, "kinetic_energy": "Ga 71%, Te 19%"}, {"frequency_cm-1": 260, "symmetry": "B2", "relative_intensity": null, "raman_active": true, "kinetic_energy": "S 74%, Ga 26%", "motion": "stretches Ga–S"}, {"frequency_cm-1": 271, "symmetry": "E (⊥ c)", "relative_intensity": 100, "raman_active": true, "kinetic_energy": "S 72%, Ga 28%", "motion": "stretches Ga–S"}, {"frequency_cm-1": 284, "symmetry": "A2", "relative_intensity": null, "raman_active": false, "kinetic_energy": "S 87%", "motion": "stretches Ga–S"}, {"frequency_cm-1": 321, "symmetry": "E (⊥ c)", "relative_intensity": 20, "raman_active": true, "kinetic_energy": "S 63%, Ga 37%", "motion": "stretches Ga–S"}, {"frequency_cm-1": 329, "symmetry": "B1", "relative_intensity": null, "raman_active": true, "kinetic_energy": "S 69%, Ga 31%", "motion": "stretches Ga–S"}, {"frequency_cm-1": 331, "symmetry": "A1 (∥ c)", "relative_intensity": 38, "raman_active": true, "kinetic_energy": "S 80%, Ga 20%", "motion": "stretches Ga–S"}, {"frequency_cm-1": 342, "symmetry": "E (⊥ c)", "relative_intensity": 0, "raman_active": true, "kinetic_energy": "S 78%, Ga 22%", "motion": "stretches Ga–S"}, {"frequency_cm-1": 358, "symmetry": "A1 (∥ c)", "relative_intensity": 10, "raman_active": true, "kinetic_energy": "S 60%, Ga 39%", "motion": "stretches Ga–S"}, {"frequency_cm-1": 392, "symmetry": "B1", "relative_intensity": null, "raman_active": true, "kinetic_energy": "S 89%", "motion": "stretches Ga–S"}]}, "structure": {"cell": {"a": 7.079, "c": 10.117}, "sites": [["Ga", "8b", 0, 0.2222, 0], ["Te", "4a", 0, 0, 0.5883], ["S", "8b", 0, 0.2579, 0.2248]], "relaxed_in": "r²SCAN+rVV10", "starting_structure": "a calculated one from the Materials Project"}, "ground_state": {"method": "r²SCAN+rVV10", "program": "dft", "energy_above_hull_meV_per_atom": 0, "magnetic_order": "none"}, "notes_on_the_results": {"notes": ["The Born charges, as means over directions and each element's atoms, are 2.39 for Ga, −1.09 for Te and −1.85 for S. A line's dipole needn't follow from the mean Born charges, since their principal values run from 1.63 to 3.53 for Ga, from −1.82 to −0.70 for Te and from −2.21 to −1.16 for S."]}, "run_times": {"this_property": ["r²SCAN+rVV10 finite-difference Γ-point phonons with their ground state (10 atoms, 75 k-points): 43 s on 16 vCPUs (AMD EPYC).", "r²SCAN DFPT permittivity and Born charges with their ground state (10 atoms, 75 k-points, further k-points of its own for the field's response): 14 s on 16 vCPUs (AMD EPYC).", "Together these used 15 vCPU-minutes."]}}